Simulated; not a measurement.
{"formula": "KZrF5·H2O", "space_group": "P2_1/c", "property": "orbital make-up of the electronic states", "method": {"name": "r²SCAN, with Löwdin's projections of the states", "program": "our DFT code", "known_error": "In our tests on 61 crystals, our DFT code and VASP agreed within 0.05 eV on a centre and 1 point on a share nine times in ten, but another choice of orbitals often changes a share by 10 to 60% of itself, and typically moves a centre by 0.1 eV, or by 0.3 for an early metal's d and 0.7 for a metal's p."}, "notes": ["Our DFT code projects the states on free atoms' orbitals, made orthogonal by Löwdin's method, and our own script averages over energy, so counts and shares are approximate.", "A shell's centre is the mean energy of the middle 80% of its filled states, over all its element's atoms, and its marks are the means around their 10% and 90% points. Its count includes its share of the bonds, so a formally empty shell has one too.", "What a shell has below the lowest energy that is counted, as in the 2s bands of N, O and F, is left out, so its count can be short.", "Energies are from the valence-band top, and states are counted down to −12 eV, or −17 for K 3p. A shell may have gaps between its marks, so its centre is a mean and needn't be a level. Weight in a distant band can pull a mark far out, and the centre too.", "The shares of the highest filled and the lowest empty state are means over any states that are degenerate with them. Those within 0.3 eV can differ, since a flatter band nearby can outweigh that state.", "The rest of the states lies in shells that aren't named, such as most elements' outer s, or in no orbital, as between the atoms. Most metals' empty p shells aren't projected on, so their neighbours' counts and shares take in part of that weight.", "The remaining notes are on the crystal's structure and ground state.", "The gap of a halide in r²SCAN is typically 25 to 35% too narrow, by our tests."], "values": {"filled_shells": {"K 3p": {"electrons_per_atom": 6.0, "centre_eV": -9.15, "lower_mark_eV": -9.2, "upper_mark_eV": -9.1}, "Zr 4d": {"electrons_per_atom": 1.5, "centre_eV": -2.84, "lower_mark_eV": -3.8, "upper_mark_eV": -1.6}, "O 2p": {"electrons_per_atom": 5.0, "centre_eV": -2.75, "lower_mark_eV": -6.3, "upper_mark_eV": -0.1}, "H 1s": {"electrons_per_atom": 0.3, "centre_eV": -5.75, "lower_mark_eV": -6.3, "upper_mark_eV": -3.0}, "F 2p": {"electrons_per_atom": 5.6, "centre_eV": -1.61, "lower_mark_eV": -3.2, "upper_mark_eV": -0.5}}, "shares_within_0.3_eV_of_the_valence_band_top_percent": {"F 2p": 54, "O 2p": 44, "the rest": 1}, "shares_within_0.3_eV_of_the_conduction_band_bottom_percent": {"Zr 4d": 82, "F 2p": 13, "O 2p": 1, "H 1s": 1, "the rest": 3}, "shares_of_the_highest_filled_state_percent": {"O 2p": 55, "F 2p": 44, "the rest": 1}, "shares_of_the_lowest_empty_state_percent": {"Zr 4d": 85, "F 2p": 11, "O 2p": 1, "the rest": 2}}, "structure": {"cell": {"a": 7.614, "b": 12.061, "c": 11.029, "beta": 99.04}, "sites": [["K", "4e", 0.2031, 0.0389, 0.1453], ["K", "4e", 0.2953, 0.0237, 0.6199], ["Zr", "4e", 0.023, 0.2344, 0.3768], ["Zr", "4e", 0.4697, 0.243, 0.3906], ["O", "4e", 0.1278, 0.6558, 0.7765], ["O", "4e", 0.3806, 0.6419, 0.4617], ["H", "4e", 0.0828, 0.6504, 0.8553], ["H", "4e", 0.2566, 0.6602, 0.7941], ["H", "4e", 0.2516, 0.6444, 0.454], ["H", "4e", 0.4133, 0.6449, 0.3793], ["F", "4e", 0.011, 0.1366, 0.5242], ["F", "4e", 0.0372, 0.6302, 0.5266], ["F", "4e", 0.0633, 0.6164, 0.2461], ["F", "4e", 0.21, 0.2027, 0.7715], ["F", "4e", 0.249, 0.1232, 0.3829], ["F", "4e", 0.253, 0.7209, 0.1142], ["F", "4e", 0.2806, 0.2025, 0.9961], ["F", "4e", 0.4477, 0.6306, 0.9782], ["F", "4e", 0.4685, 0.6241, 0.7064], ["F", "4e", 0.4888, 0.1423, 0.2457]], "relaxed_in": "r²SCAN", "starting_structure": "a measured one from the Crystallography Open Database"}, "ground_state": {"method": "r²SCAN", "program": "our DFT code", "energy_above_hull_meV_per_atom": 1, "magnetic_order": "none"}, "notes_on_the_results": {"notes": ["The highest energy at which K 3p holds most of the states is −9.03 eV, and the next band begins 2.70 eV above that."]}, "run_times": {"this_property": ["Our DFT code, r²SCAN single point with density of states (80 atoms, 36 k-points, 200-point k-mesh for the density of states): 4.8 min on 16 vCPUs (AMD EPYC)."]}}